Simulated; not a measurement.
{"formula": "BaRuVO6", "space_group": "P312", "property": "Bader charges", "method": {"name": "r²SCAN, with Bader's analysis of the density", "program": "our DFT code", "known_error": "In our tests on over 100 crystals, our DFT code's and VASP's mean charges of an element differed by 0.01 e in the median, and by about 0.3 e at most, in perchlorates, where our DFT code's match a calculation with all the electrons."}, "notes": ["A Bader charge is not an oxidation state: in a salt it's usually smaller, and in an alloy it also counts how the atoms share the space.", "Our own script averages the atoms' charges, and gives any maximum of the density on a bond between two like atoms of a non-metal or metalloid to those atoms.", "The remaining notes are on the crystal's structure and ground state.", "r²SCAN can choose the wrong magnetic order, or give one to a crystal that really has none."], "caution": "The crystal's structure or ground state is in some doubt; see the notes after the results.", "structure": {"cell": {"a": 5.124, "c": 5.697}, "sites": [["Ba", "1a", 0, 0, 0], ["Ru", "1d", "1/3", "2/3", 0.5], ["V", "1f", "2/3", "1/3", 0.5], ["O", "6l", 0.3969, 0.009, 0.312]], "relaxed_in": "r²SCAN", "starting_structure": "a calculated one from the Alexandria database"}, "values": {"mean_charges_e": {"Ba": 1.71, "Ru": 2.15, "V": 2.35, "O": -1.04}, "mean_basin_volumes_Å3": {"Ba": 25.4, "Ru": 10.0, "V": 6.3, "O": 14.6}}, "ground_state": {"method": "r²SCAN", "program": "our DFT code", "energy_above_hull_meV_per_atom": 83, "magnetic_order": "antiferromagnetic"}, "notes_on_the_results": {"notes": ["The remaining notes are on the crystal's structure and ground state.", "A non-collinear magnetic order, of which none was calculated, is likely to be lower.", "Without a U, the gap in r²SCAN of a compound with moments on an open d shell can be several times too narrow.", "The ground state leaves out spin–orbit coupling, which is strong on Ru, and can change or remove the moments, and with them the order and any gap."]}, "run_times": {"this_property": ["Our DFT code, r²SCAN single point with Bader charges (18 atoms, 150 k-points, spin-polarised): 37 s on 16 vCPUs (AMD EPYC)."]}}